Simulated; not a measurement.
{"formula": "FeCo2", "space_group": "C2/m", "property": "magnetocrystalline anisotropy and orbital moments", "method": {"name": "r²SCAN with spin–orbit coupling, in the projected form, by second variation, summed by tetrahedra, without the spins' canting", "program": "dft", "known_error": "On 20 ferromagnetic metals in our tests, given their measured structures and orders, it had the measured easy direction for 16 and the anisotropy constant within a factor of two for 10, but another order can reverse its sign. r²SCAN has no unique form for spins that can tilt. On 60 random magnets with small cells, in the DFT code but with smearing, older PAW data and coarser k-meshes, the spin–orbit part in its multicollinear form, which we trust less, differed from the projected form's by a median of 21%, and had the other sign for 6."}, "notes": ["Spin–orbit coupling is added to the collinear state by second variation. In r²SCAN the spin moments within atomic spheres are Fe 2.98, Co1 1.99, Co2 2.03 μB. The magnetic atoms are taken to be those of Fe, Co1 and Co2.", "The anisotropy field is 2K/M, the magnetic hardness is √(K/μ₀M²), and the bound on the energy product is for a coercivity as large as that field.", "The anisotropy is for 0 K, and includes the dipolar energy. We haven't tested the orbital moments against measurements.", "An element's sites are numbered as they come in the structure.", "The remaining notes are on the crystal's structure and ground state.", "r²SCAN puts the magnetic metals Cr, Fe and Co too low in energy beside many of their compounds, so one that has been made can seem unstable, most of all where that element is among its competing phases.", "r²SCAN can give a metal moments that are too large, or that the real one lacks, and can choose the wrong order."], "caution": "The crystal's structure or ground state is in some doubt; see the notes after the results.", "structure": {"cell": {"a": 8.487, "b": 3.982, "c": 4.897, "beta": 125.28}, "sites": [["Fe", "4i", 0.1691, 0, 0.0868], ["Co", "4i", 0.1661, 0, 0.5833], ["Co", "4i", 0.4981, 0, 0.2482]], "relaxed_in": "r²SCAN", "starting_structure": "a calculated one from the Alexandria database"}, "values": {"anisotropy_constant_MJ_per_m3": 0.3, "anisotropy_energy_meV_per_magnetic_atom": 0.021, "easy_axis": "[−0.32 0 1]", "hard_axis": "[0.68 0 1]", "direction_is_clear_of_the_k_point_error": true, "anisotropy_field_T": 0.33, "magnetic_hardness_parameter": 0.27, "bound_on_the_energy_product_kJ_per_m3": 509, "spin_magnetisation_T": 2.29, "orbital_moments_μB": {"spins along [−0.32 0 1]": {"Fe": 0.052, "Co1": 0.071, "Co2": 0.075}, "spins along b": {"Fe": 0.052, "Co1": 0.071, "Co2": 0.076}}}, "ground_state": {"method": "r²SCAN", "program": "dft", "energy_above_hull_meV_per_atom": 27, "magnetic_order": "ferromagnetic"}, "notes_on_the_results": {"notes": ["The easiest direction is [−0.32 0 1]. Spins along b cost 0.0209 meV per magnetic atom more, and along [0.68 0 1], the hardest, 0.0305. The barrier between the first two is K = 0.297 MJ/m³, to within about 0.024 from the k-points and how they are summed.", "In meV per magnetic atom, the energy along b less that along [−0.32 0 1] is made of +0.0212 from spin–orbit coupling in second variation with smearing, −0.0003 from removing the smearing and +0.0000 from the dipolar fields between the atoms (without a sample's shape). Half the change in each element's spin–orbit energy is Fe +0.0055, Co +0.0155. That splits what two elements cause together equally between them, and would add up to the first part if second order were exact.", "Orbital moments are means over a site's atoms, projected on orthogonalised (Löwdin) atomic orbitals, in second variation, and positive where parallel to the atom's spin.", "The dipolar part is summed over the spin density of the run without spin–orbit coupling. It leaves out each atom's field on itself, taking an atom to be all the points that lie nearest to it.", "In its projected form, r²SCAN sees the spin density only along the direction that is being tested, so a tilt of the spins away from that direction has no exchange field. Symmetry lets the spins cant when they lie along some of these directions. The projected form leaves out the energy of that canting, which can exceed the whole anisotropy, and reverse its sign.", "The finest k-mesh has 4,800 points. The directions' energies are summed on it by tetrahedra, which have no smearing but converge more slowly with the k-mesh. The density, the spin and orbital moments and the elements' shares have a Gaussian smearing of 0.1 eV. The PAW data and the cutoff, of 561 eV, are the defaults of the DFT code.", "The remaining notes are on the crystal's structure and ground state.", "Another structure of this formula, one from Alexandria in space group P4/mmm, lies 16 meV per atom below the crystal."]}, "run_times": {"this_property": ["r²SCAN single point (6 atoms, 600 k-points, spin-polarised): 27 s on 4 vCPUs (Intel Xeon).", "NumPy and SciPy, dipolar sum over the spin density: 2 s on 4 vCPUs (Intel Xeon).", "r²SCAN single point with force-theorem magnetic anisotropy, continued from the converged state (6 atoms, 600 k-points, 4,800-point k-mesh for the non-self-consistent bands, spin-polarised): 5.3 min on 4 vCPUs (Intel Xeon).", "Together these used 23 vCPU-minutes."]}}